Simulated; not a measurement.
{"formula": "Ca2Fe3B5", "space_group": "C2", "property": "orbital make-up of the electronic states", "method": {"name": "r²SCAN, with Löwdin's projections of the states", "program": "our DFT code", "known_error": "In our tests on 61 crystals, our DFT code and VASP agreed within 0.05 eV on a centre and 1 point on a share nine times in ten, but another choice of orbitals often changes a share by 10 to 60% of itself, and typically moves a centre by 0.1 eV, or by 0.3 for an early metal's d and 0.7 for a metal's p."}, "notes": ["Our DFT code projects the states on free atoms' orbitals, made orthogonal by Löwdin's method, and our own script averages over energy, so counts and shares are approximate.", "A shell's centre is the mean energy of the middle 80% of its filled states, over all its element's atoms, and its marks are the means around their 10% and 90% points. Its count includes its share of the bonds, so a formally empty shell has one too.", "Energies are from the Fermi level, and states are counted down to −12 eV, or −17 for B 2p. A shell may have gaps between its marks, so its centre is a mean and needn't be a level. Weight in a distant band can pull a mark far out, and the centre too.", "Densities of states are of both spins, and are converged to about 5%, except beside narrow peaks and in dips. Those at the Fermi level are averaged over about 0.1 eV, so beside a steep edge they take in its tail.", "The rest of the states lies in shells that aren't named, such as most elements' outer s, or in no orbital, as between the atoms. Most metals' empty p shells aren't projected on, so their neighbours' counts and shares take in part of that weight.", "The empty d shell of Ca is projected on for the shares, and not for the counts.", "The d shell of Ca is wide enough to take in part of the neighbours' states, so its weight at the Fermi level can be too high.", "The remaining notes are on the crystal's structure and ground state.", "r²SCAN puts the magnetic metals Cr, Fe and Co too low in energy beside many of their compounds, so one that has been made can seem unstable, most of all where that element is among its competing phases.", "r²SCAN can give a metal moments that are too large, or that the real one lacks, and can choose the wrong order."], "values": {"filled_shells": {"Fe 3d": {"electrons_per_atom": 6.9, "centre_eV": -2.36, "lower_mark_eV": -4.6, "upper_mark_eV": -0.7}, "B 2p": {"electrons_per_atom": 2.7, "centre_eV": -3.85, "lower_mark_eV": -7.9, "upper_mark_eV": -1.4}}, "states_at_the_fermi_level_per_eV_per_atom": 0.22, "mean_states_per_eV_per_atom_in_ranges_from_the_fermi_level": {"−1.5 to 0 eV": 0.54, "−0.3 to 0 eV": 0.42, "0 to 0.3 eV": 0.23, "0 to 1.5 eV": 0.42}, "shares_at_the_fermi_level_percent": {"Fe 3d": 60, "B 2p": 19, "Ca 3d": 13, "the rest": 8}, "states_at_the_fermi_level_per_eV_per_atom_of_its_element": {"Ca 3d": 0.15, "Fe 3d": 0.44, "B 2p": 0.082}}, "structure": {"cell": {"a": 10.017, "b": 3.848, "c": 7.539, "beta": 123.82}, "sites": [["Ca", "4c", 0.1674, 0, 0.7599], ["Fe", "2a", 0, 0.2166, 0], ["Fe", "4c", 0.1351, 0.4874, 0.4065], ["B", "2b", 0, 0.4915, 0.5], ["B", "4c", 0.0282, 0.7186, 0.1241], ["B", "4c", 0.1433, 0.0053, 0.3241]], "relaxed_in": "r²SCAN", "starting_structure": "a calculated one from the Alexandria database"}, "ground_state": {"method": "r²SCAN", "program": "our DFT code", "energy_above_hull_meV_per_atom": 130, "magnetic_order": "antiferromagnetic"}, "notes_on_the_results": {"notes": ["Within 1.5 eV of the Fermi level the density of states, per eV and atom and averaged over about 0.1 eV, is highest (0.87) at −1.40 eV. Within 1.5 eV of the Fermi level it is lowest (0.20) at +0.05 eV."]}, "run_times": {"this_property": ["Our DFT code, r²SCAN single point with density of states, 2 runs (20 atoms, 210 k-points, 1,430-point k-mesh for the density of states, spin-polarised): 4.5 to 4.7 min each on 16 vCPUs (AMD EPYC).", "Of these, the runs added for the analysis of the shells (methods run: r²SCAN) used 72 vCPU-minutes.", "Of these, the runs added for the analysis of the Fermi level (methods run: r²SCAN) used 75 vCPU-minutes.", "A calculation may also rest on runs that weren't added for it."]}}